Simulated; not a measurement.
{"series": "Mo(CH2CHCH2)(CO)2* → Mo(CO)2* + CH2CHCH2*, on the clean faces of conductors", "what_changes": "the face", "about": "These values are gathered from the members' own records, and the series may have further members that aren't given here. A pair of members is compared in the methods that have both. The methods disagree on it if two put it in opposite orders, each by more than any stated margin, and it's otherwise too close to tell if one is within that margin. Signs are counted likewise. A percentage is null where the mean size is within the margin. Agreement between methods doesn't show that they're right.", "quantities": [{"quantity": "the reaction's energy, in eV", "methods_and_checks": ["Plane-wave PAW DFT. rev-vdW-DF2 made the structures and vibrations, from starts that learned potentials proposed, and r²SCAN+rVV10, optB88-vdW and RPBE are single points on those structures. optB88-vdW is close kin to rev-vdW-DF2, so their agreement shows little, and RPBE has no dispersion, so it binds large fragments too weakly. A star marks what is adsorbed. Each fragment is alone in its cell on a clean face, where a film that grows is crowded and rough. Energies are electronic, with no zero-point energy unless they say so. Against 9 binding energies of H, O and small molecules on Ru, Rh and Ir, derived from measurements, the mean absolute error was 0.33 eV (29% of the mean size) in rev-vdW-DF2, 0.49 (43%) in r²SCAN+rVV10, 0.33 (29%) in optB88-vdW and 0.29 (25%) in RPBE. In rev-vdW-DF2, all of them were too strong. RPBE's error is mostly that of NH₃ and two alkanes, which it binds too weakly or not at all. In rev-vdW-DF2, 7 differences between them of over 0.2 eV (0.61 on average) were 25% off, and 100% had the right sign. So rev-vdW-DF2 missed our pass mark (0.2 eV and 25%, with differences under 50% off and 85% right in sign). Trends between faces are barely tested. No measured case had a halogen, a precursor or a large ligand, or was on Mo or a compound. In all 26 whole reactions that were checked against tabulated enthalpies (of metal halides, carbonyls and RuO₄), all four methods put the way from the gaseous precursor to the film too far uphill, by a mean 1.6 to 1.9 eV a molecule (47% to 57% of the mean size). Their spread doesn't show this error, and how it's shared among the steps is unknown."], "members": [{"member": "Mo(110)", "rev-vdW-DF2": -0.18, "r²SCAN+rVV10": -0.18, "optB88-vdW": -0.14, "RPBE": -0.19}, {"member": "Mo(111)", "rev-vdW-DF2": 0.38, "r²SCAN+rVV10": 0.42, "optB88-vdW": 0.34, "RPBE": 0.29}, {"member": "Mo(321)", "rev-vdW-DF2": -0.15, "r²SCAN+rVV10": -0.16, "optB88-vdW": -0.18, "RPBE": -0.25}], "agreement": {"margin": 0.05, "all methods but RPBE": {"on_each_member's_sign": {"agree": 3, "disagree": 0}, "on_each_pair's_order": {"agree": 2, "disagree": 0, "too_close_to_tell": 1}}, "all methods": {"on_each_member's_sign": {"agree": 3, "disagree": 0}, "on_each_pair's_order": {"agree": 2, "disagree": 0, "too_close_to_tell": 1}}, "r²SCAN+rVV10 against rev-vdW-DF2": {"on_each_member's_sign": {"agree": 3, "disagree": 0}, "on_each_pair's_order": {"agree": 2, "disagree": 0, "too_close_to_tell": 1}, "mean_difference": 0.01, "mean_absolute_difference_as_percent_of_the_mean_size": 7.0, "mean_absolute_difference_in_changes_between_members_as_percent_of_their_mean_size": 8.9}, "optB88-vdW against rev-vdW-DF2": {"on_each_member's_sign": {"agree": 3, "disagree": 0}, "on_each_pair's_order": {"agree": 2, "disagree": 0, "too_close_to_tell": 1}, "mean_difference": -0.01, "mean_absolute_difference_as_percent_of_the_mean_size": 15.5, "mean_absolute_difference_in_changes_between_members_as_percent_of_their_mean_size": 14.3}, "RPBE against rev-vdW-DF2": {"on_each_member's_sign": {"agree": 3, "disagree": 0}, "on_each_pair's_order": {"agree": 2, "disagree": 0, "too_close_to_tell": 1}, "mean_difference": -0.0667, "mean_absolute_difference_as_percent_of_the_mean_size": 28.2, "mean_absolute_difference_in_changes_between_members_as_percent_of_their_mean_size": 16.1}}}, {"quantity": "the barrier, as the rise from the reactants to the highest of them, the top and the products, in eV", "methods_and_checks": ["Plane-wave PAW DFT. rev-vdW-DF2 made the structures and vibrations, from starts that learned potentials proposed, and r²SCAN+rVV10, optB88-vdW and RPBE are single points on those structures. optB88-vdW is close kin to rev-vdW-DF2, so their agreement shows little, and RPBE has no dispersion, so it binds large fragments too weakly. A star marks what is adsorbed. Each fragment is alone in its cell on a clean face, where a film that grows is crowded and rough. Energies are electronic, with no zero-point energy unless they say so. Against 15 barriers of small molecules on Ru, Rh, Ir and NiAl, derived from measurements (three are those of functionals that match molecular beams, one of them RPBE), the mean absolute error was 0.41 eV (46% of the mean size) in rev-vdW-DF2, 0.50 (55%) in r²SCAN+rVV10, 0.35 (39%) in optB88-vdW and 0.16 (18%) in RPBE. On average rev-vdW-DF2 put the 7 from the gas 0.56 eV (77%) too low, the 5 splittings on the surface 0.29 eV (31%) too low and the 3 recombinations 0.28 eV (22%) too high. In rev-vdW-DF2, 29 differences between them of over 0.2 eV (0.87 on average) were 58% off, and 86% had the right sign. So rev-vdW-DF2 missed our pass mark (0.2 eV and 25%, with differences under 50% off and 85% right in sign). RPBE met it. Trends between faces are barely tested. No measured case had a halogen, a precursor or a large ligand, or was on Mo or a silicide. In all 26 whole reactions that were checked against tabulated enthalpies (of metal halides, carbonyls and RuO₄), all four methods put the way from the gaseous precursor to the film too far uphill, by a mean 1.6 to 1.9 eV a molecule (47% to 57% of the mean size). Their spread doesn't show this error, and how it's shared among the steps is unknown."], "members": [{"member": "Mo(110)", "rev-vdW-DF2": 0.66, "r²SCAN+rVV10": 0.68, "optB88-vdW": 0.67, "RPBE": 0.82}, {"member": "Mo(111)", "rev-vdW-DF2": 0.73, "r²SCAN+rVV10": 0.71, "optB88-vdW": 0.7, "RPBE": 0.76}, {"member": "Mo(321)", "rev-vdW-DF2": 0.9, "r²SCAN+rVV10": 1.02, "optB88-vdW": 0.94, "RPBE": 0.99}], "agreement": {"margin": 0.05, "all methods but RPBE": {"on_each_member's_sign": {"agree": 3, "disagree": 0}, "on_each_pair's_order": {"agree": 2, "disagree": 0, "too_close_to_tell": 1}}, "all methods": {"on_each_member's_sign": {"agree": 3, "disagree": 0}, "on_each_pair's_order": {"agree": 2, "disagree": 1}}, "r²SCAN+rVV10 against rev-vdW-DF2": {"on_each_member's_sign": {"agree": 3, "disagree": 0}, "on_each_pair's_order": {"agree": 2, "disagree": 0, "too_close_to_tell": 1}, "mean_difference": 0.04, "mean_absolute_difference_as_percent_of_the_mean_size": 7.0, "mean_absolute_difference_in_changes_between_members_as_percent_of_their_mean_size": 58.3}, "optB88-vdW against rev-vdW-DF2": {"on_each_member's_sign": {"agree": 3, "disagree": 0}, "on_each_pair's_order": {"agree": 2, "disagree": 0, "too_close_to_tell": 1}, "mean_difference": 0.00667, "mean_absolute_difference_as_percent_of_the_mean_size": 3.5, "mean_absolute_difference_in_changes_between_members_as_percent_of_their_mean_size": 29.2}, "RPBE against rev-vdW-DF2": {"on_each_member's_sign": {"agree": 3, "disagree": 0}, "on_each_pair's_order": {"agree": 2, "disagree": 1}, "mean_difference": 0.0933, "mean_absolute_difference_as_percent_of_the_mean_size": 12.2, "mean_absolute_difference_in_changes_between_members_as_percent_of_their_mean_size": 54.2}}}]}